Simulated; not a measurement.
{"film": "amorphous MgSiO₃", "gas": "NH₃", "bond": "Si–O", "reaction": "Si–O + NH₃ → Si–NH₂ + H–O", "method": "Plane-wave PAW DFT in VASP 6.6.1, at Γ, in fixed periodic cells with one molecule and no spin. The learned potential PET-MAD, with D3(BJ), proposed paths from each bond's roomiest sides, chose the bonds that DFT repeats, and chose the optimiser's steps. r²SCAN+rVV10 converged every minimum and saddle on its own forces at 400 eV, and relaxed down both sides of each saddle. Vibrations, and the energies that an outcome or a doubt quotes, are also at those settings. The other energies are single points at those structures, at 600 eV and with harder PAW datasets for most non-metals, in r²SCAN+rVV10, r²SCAN, rev-vdW-DF2 and PBE0-D3(BJ), of which the last three may prefer other structures. The top and the products were also tried as a triplet and with opposed spins, in r²SCAN+rVV10.", "cells": "The film is modelled by 5 periodic cells, with no surface, which were chosen from 8 for a low energy and a wide gap. They were quenched from the melt, with springs to keep hot anions from pairing: 5 by the learned potential NEP89, under 1 GPa, at a median of about 9 K/ps. The learned potential PET-MAD-S 1.6 then annealed each briefly and kept whichever of 210 or more local disturbances lowered it, and r²SCAN+rVV10 relaxed it to zero stress. This record uses 3 of them, with their atoms relaxed again in VASP.", "atoms_in_a_cell": {"Mg": 22, "O": 66, "Si": 22}, "check_against_measurements": "These reactions missed our check against the literature, which is thin, and covers only H₂O and H₂ at Si–O, Ge–O, Si–Si and Si–N. With zero-point energies, r²SCAN+rVV10's lowest energies of reaction were 0.5 to 1.6 eV under four measured enthalpies, in silica, a sodium silicate and amorphous silicon, with one sign right. That mean error of 1.1 eV, or 530% of their size, misses both our first mark of 35% and the looser 0.3 eV that replaced it. Looking afterwards, we found each measured value between our lowest and typical ones, so these quickly made cells' most strained bonds are probably weaker than those that such measurements see. Only two of three measured orders were right, as H₂ came out harder to free from silicon than from its nitride. Two barriers met their mark of 25% on average, which says little: H₂'s release from silicon was 36% too high, and SiO₂'s typical barrier for H₂O matched a value that a model only extrapolates from the growth of cracks.", "known_errors": "In 14 such reactions of small molecules, all four functionals put the top too low against CCSD(T), by 0.16 to 0.23 eV on average (12 to 18%). So their agreement doesn't bound the error, and a rate may be 10³ to 10⁴ times too high at 25 °C, though tunnelling would raise the true one. Their energies of reaction were 0.03 to 0.05 eV off (4 to 8%). At 26 bonds in films, none of them a sulphide or selenide, our second DFT code agreed in r²SCAN+rVV10 to about 0.01 eV (1 to 2%). So did a 2×2×2 mesh, but for In₂O₃ and silicon's Si–Si, where it was 0.05 to 0.08 eV higher (3 to 13%). The search can miss the molecule's lowest pose near a bond, which leaves a barrier too low. The rest is by the learned potential. In a cell twice as wide, tops moved by 0.05 eV on average (3%) and products by 0.08 eV (13%), mostly down. The choice of random bonds leaves a typical value unsure by about 0.2 eV (11% of a top, and 27% of an energy of reaction), and a lowest value depends on these cells' few most strained bonds. The search is less sure in a film with a metal. In three of six such cases, twice the effort found a top or products 0.3 to 0.4 eV lower (about half the lowest values' mean size). It moved medians by up to 0.4 eV (45% of their mean size) for H₂O, and by up to 1.9 eV (160%) for HBr in Al₂O₃, so a large molecule's typical values in a dense film mean little.", "definitions": "The molecule H–Y splits across one of the film's bonds M–X, to give M–Y and X–H. Here M is Si, X is O, and Y is the molecule's N. In a silicate X may have no second Si, so that the reaction there cuts no bridge between two Si. Energies over the free gas include the strain of making room in a cell of fixed volume, which a surface would spare, and which can outweigh the bonds' own energies in a dense film or for a large molecule. The molecule reacts alone, inside the film. A second molecule, a surface, a charge or a radical can lower the barrier greatly. Other reactions, as where H goes to an atom that isn't bonded to M, weren't searched, and may be easier or end lower. These products too may lie lower once they have moved further apart. The top is the path's highest saddle, and the barrier counts from the lowest minimum found before it, which is usually the intact molecule near the bond or bound to M. Its way through the film to that minimum isn't included, and may be the slower step. The potential also proposed other forms of the molecule and of the products near the path's two ends, and the ways between those and the path weren't followed. The energy of reaction is that of the products' lowest form found. Where the film relaxed lower once the gas was taken away, energies count from that. Rates are for one bond, by harmonic transition-state theory, with no tunnelling or back reaction. Only the molecule, M, X and X's own H vibrate, none more softly than 60 cm⁻¹. A prefactor goes with the barrier as given, and so holds the zero-point term. The rate at 1 bar is the rate once there times the chance that a molecule is there, in equilibrium with an ideal gas, and free energies have each gas at 1 bar. The film needn't last at these temperatures.", "search": "The cells have 264 such bonds. The potential searched 24 at random, and 24 more whose tops or products were their cell's lowest in a quicker look at the rest. At the random ones it found a saddle at 22, the molecule falling apart once it was put there at 1 and products that didn't last at 1. Those counts aren't DFT's. At each bond with a barrier the potential then tried eight more poses of the intact molecule, and any in which the film had moved far or settled was passed over. DFT relaxed the lowest if it looked likely to add at least 0.08 eV and a tenth to the barrier, beyond any lasting change of the film at the path's start. ", "summary_eV": {"the lowest top over the free gas": {"r²SCAN+rVV10": 0.26, "r²SCAN": 0.54, "rev-vdW-DF2": 0.42, "PBE0-D3(BJ)": 0.23, "note": "M and X stay bonded. The path's own end is only 0.14 eV under its top, so the way on to the products' lowest form may pass higher."}, "the barrier at the bond with the lowest top": {"r²SCAN+rVV10": 1.49, "r²SCAN": 1.48, "rev-vdW-DF2": 1.54, "PBE0-D3(BJ)": 1.43, "note": "M and X stay bonded. The path's own end is only 0.14 eV under its top, so the way on to the products' lowest form may pass higher."}, "the lowest energy of reaction": {"r²SCAN+rVV10": -0.15, "r²SCAN": 0.12, "rev-vdW-DF2": 0.02, "PBE0-D3(BJ)": -0.23, "note": "M and X stay bonded."}, "a typical top over the free gas": {"r²SCAN+rVV10": 2.57, "r²SCAN": 2.86, "rev-vdW-DF2": 2.67, "PBE0-D3(BJ)": 2.5, "note": "It's over 3 bonds. M and X stay bonded at 1 of them."}, "a typical barrier": {"r²SCAN+rVV10": 2.47, "r²SCAN": 2.48, "rev-vdW-DF2": 2.36, "PBE0-D3(BJ)": 2.42, "note": "It's over 3 bonds. A rearrangement of the film's own is taken out of it. M and X stay bonded at 1 of them. "}, "a typical energy of reaction": {"r²SCAN+rVV10": 1.67, "r²SCAN": 1.95, "rev-vdW-DF2": 1.88, "PBE0-D3(BJ)": 1.57, "note": "It's over 3 bonds. A rearrangement of the film's own is taken out of it. M and X stay bonded at 1 of them."}}, "methods_agree_on": {"the sign of the lowest energy of reaction": false, "the sign of a typical energy of reaction": true, "the order of the bonds' tops": true, "the order of their energies of reaction": true}, "bonds": [{"cell": 1, "atoms_M_and_X": [94, 48], "chosen_for": "a low top", "outcome": "The path has 2 saddles. The molecule rests on another atom than M, and the barrier includes its move from there, where it may split more easily. With the rest of the film held, the reacting atoms have no unstable vibration at the top, so their softest stands in for it, and any rate is rougher.", "over_the_free_gas_and_the_bare_film_eV": {"before the top": {"r²SCAN+rVV10": -0.98, "r²SCAN": -0.7, "rev-vdW-DF2": -0.73, "PBE0-D3(BJ)": -1.05}, "top": {"r²SCAN+rVV10": 0.93, "r²SCAN": 1.23, "rev-vdW-DF2": 1.03, "PBE0-D3(BJ)": 0.91}, "products": {"r²SCAN+rVV10": 0.39, "r²SCAN": 0.66, "rev-vdW-DF2": 0.6, "PBE0-D3(BJ)": 0.31}}, "barrier_eV": {"r²SCAN+rVV10": 1.91, "r²SCAN": 1.93, "rev-vdW-DF2": 1.76, "PBE0-D3(BJ)": 1.96}, "r²SCAN+rVV10": {"zero-point_energies_to_add_eV": {"before the top": 0.13, "top": 0.11, "products": 0.1}, "each_step's_start,_saddle_and_end_over_the_path's_start,_at_the_search's_settings,_eV": [[0.0, 1.75, 1.69], [1.69, 1.9, 1.37]], "bare_film": {"M's_neighbours_Å": "O 1.61, O 1.63, O 1.64, O 1.65", "X's_neighbours_Å": "Si 1.65, Mg 2.04, Mg 2.11", "angles_at_X_from_M_degrees": [93, 113], "distances_Å": {"M–X": 1.65}, "Bader_charges": {"M": 3.22, "X": -1.64}, "gap_at_Γ_eV": {"r²SCAN+rVV10": 4.46, "PBE0-D3(BJ)": 6.43}}, "before the top": {"distances_Å": {"M–X": 1.66, "M–Y": 3.4, "Y–H": 1.02, "X–H": 3.26}, "Bader_charges": {"M": 3.21, "X": -1.64, "Y": -1.41, "H": 0.43}, "Y's_neighbours_Å": "H 1.02, H 1.03, H 1.03, Mg 2.11", "other_bonds_changed": {"made": {"Mg–O": 1, "Mg–N(Y)": 1}, "parted": {"Mg–O": 2}}, "gap_at_Γ_eV": {"r²SCAN+rVV10": 4.74, "PBE0-D3(BJ)": 6.68}}, "top": {"distances_Å": {"M–X": 2.2, "M–Y": 1.83, "Y–H": 2.19, "X–H": 0.97}, "Bader_charges": {"M": 3.18, "X": -1.42, "Y": -1.62, "H": 0.6}, "other_bonds_changed": {"made": {"Mg–O": 2, "Mg–N(Y)": 1, "Mg–O(X)": 1}, "parted": {"Mg–O(X)": 1, "Mg–O": 1}}, "gap_at_Γ_eV": {"r²SCAN+rVV10": 4.37, "PBE0-D3(BJ)": 6.34}}, "products": {"distances_Å": {"M–X": 3.3, "M–Y": 1.77, "Y–H": 2.89, "X–H": 0.96}, "Bader_charges": {"M": 3.19, "X": -1.4, "Y": -1.7, "H": 0.59}, "Y's_neighbours_Å": "H 1.02, H 1.04, Si 1.77, Mg 2.14", "other_bonds_changed": {"made": {"Mg–O": 2, "Mg–N(Y)": 1, "Mg–O(X)": 1}, "parted": {"Mg–O(X)": 1, "Mg–O": 1}}, "gap_at_Γ_eV": {"r²SCAN+rVV10": 4.42, "PBE0-D3(BJ)": 6.41}}, "atoms_about_M_at_the_top_Å": "Si(M) 0.00 0.00 0.00; O -0.17 1.46 0.69; O 0.12 -0.03 -1.67; O -1.58 -0.62 0.06; N(Y) 1.80 -0.25 0.24; O(X) 0.19 -1.54 1.56; H 2.26 0.59 -0.12; H 2.14 -0.35 1.20; H(H) 1.09 -1.88 1.51; Mg -1.32 -2.59 0.68; Mg 2.75 -1.20 -1.42; O 2.74 0.70 -2.05; O -2.07 -1.89 2.51; Mg -0.38 -1.36 3.62; O 0.62 -4.33 0.35; O 0.58 -3.03 4.00; O 3.04 -3.92 1.01", "rates": {"25 °C": {"log10_prefactor_per_s": 12.8, "log10_rate_once_there_per_s": -19.5, "log10_rate_at_1_bar_per_s": -19.5, "its_range_over_the_methods": [-20.4, -16.9], "free_energy_of_reaction_eV": 0.95}, "400 °C": {"log10_prefactor_per_s": 12.7, "log10_rate_once_there_per_s": -1.6, "log10_rate_at_1_bar_per_s": -3.4, "its_range_over_the_methods": [-5.5, -3.2], "free_energy_of_reaction_eV": 1.59}, "900 °C": {"log10_prefactor_per_s": 12.7, "log10_rate_once_there_per_s": 4.5, "log10_rate_at_1_bar_per_s": 0.1, "its_range_over_the_methods": [-1.2, 0.2], "free_energy_of_reaction_eV": 2.39}}}}, {"cell": 2, "atoms_M_and_X": [94, 44], "chosen_for": "being typical", "outcome": "The path has 3 saddles. The barrier counts from another minimum of the molecule's, which lies 0.42 eV under the path's start. The molecule rests on another atom than M, and the barrier includes its move from there, where it may split more easily. The products' lowest form is 0.12 eV under the path's own end. By its atoms' positions, the film at the minimum before the top is in another of this cell's known forms, which with no gas lies 0.25 eV under this bond's reference, so that energy counts from that form. With the molecule's atoms taken from the products, the film relaxes 0.25 eV under this bond's reference, so their energy counts from that film. The steps' energies, and any difference from the path's start or end, don't allow for that.", "over_the_free_gas_and_the_bare_film_eV": {"before the top": {"r²SCAN+rVV10": 1.18, "r²SCAN": 1.46, "rev-vdW-DF2": 1.48, "PBE0-D3(BJ)": 1.12}, "top": {"r²SCAN+rVV10": 2.55, "r²SCAN": 2.84, "rev-vdW-DF2": 2.66, "PBE0-D3(BJ)": 2.49}, "products": {"r²SCAN+rVV10": 1.96, "r²SCAN": 2.22, "rev-vdW-DF2": 2.32, "PBE0-D3(BJ)": 1.8}}, "barrier_eV": {"r²SCAN+rVV10": 1.37, "r²SCAN": 1.38, "rev-vdW-DF2": 1.18, "PBE0-D3(BJ)": 1.37}, "r²SCAN+rVV10": {"zero-point_energies_to_add_eV": {"before the top": 0.17, "top": 0.08, "products": 0.15}, "top's_imaginary_wavenumber_with_the_rest_of_the_film_held_per_cm": 140, "each_step's_start,_saddle_and_end_over_the_path's_start,_at_the_search's_settings,_eV": [[0.0, 1.14, 0.87], [0.87, 1.2, 0.71], [0.71, 0.96, 0.52]], "film_relaxed_lower_by_eV": 0.09, "bare_film": {"M's_neighbours_Å": "O 1.62, O 1.62, O 1.62, O 1.69", "X's_neighbours_Å": "Si 1.62, Mg 2.04, Mg 2.08, Mg 2.60", "angles_at_X_from_M_degrees": [80, 128, 139], "distances_Å": {"M–X": 1.62}, "Bader_charges": {"M": 3.22, "X": -1.64}, "gap_at_Γ_eV": {"r²SCAN+rVV10": 4.2, "PBE0-D3(BJ)": 6.13}}, "before the top": {"distances_Å": {"M–X": 1.64, "M–Y": 2.99, "Y–H": 1.02, "X–H": 3.62}, "Bader_charges": {"M": 3.22, "X": -1.65, "Y": -1.37, "H": 0.45}, "Y's_neighbours_Å": "H 1.02, H 1.02, H 1.02, Mg 2.14, Mg 2.40", "other_bonds_changed": {"made": {"Mg–O": 8, "Mg–O(X)": 1, "Mg–N(Y)": 2}, "parted": {"Mg–O": 8}}, "gap_at_Γ_eV": {"r²SCAN+rVV10": 3.95, "PBE0-D3(BJ)": 5.88}}, "top": {"distances_Å": {"M–X": 1.72, "M–Y": 2.4, "Y–H": 2.38, "X–H": 1.03}, "Bader_charges": {"M": 3.2, "X": -1.55, "Y": -1.53, "H": 0.64}, "other_bonds_changed": {"made": {"Mg–O": 7, "Mg–N(Y)": 1}, "parted": {"Mg–O": 3}}, "gap_at_Γ_eV": {"r²SCAN+rVV10": 3.66, "PBE0-D3(BJ)": 5.46}}, "products": {"distances_Å": {"M–X": 3.19, "M–Y": 1.73, "Y–H": 2.39, "X–H": 0.97}, "Bader_charges": {"M": 3.2, "X": -1.42, "Y": -1.76, "H": 0.59}, "Y's_neighbours_Å": "H 1.03, H 1.03, Si 1.73, Mg 2.03", "other_bonds_changed": {"made": {"Mg–O": 10, "Mg–N(Y)": 1}, "parted": {"Mg–O": 12}}, "gap_at_Γ_eV": {"r²SCAN+rVV10": 4.2, "PBE0-D3(BJ)": 6.14}}, "atoms_about_M_at_the_top_Å": "Si(M) 0.00 0.00 0.00; O 0.23 1.38 0.82; O 1.52 -0.57 0.12; O -0.16 0.40 -1.64; O(X) -0.88 -1.41 0.43; H(H) -1.75 -1.38 -0.11; H -1.61 1.73 0.23; N(Y) -2.21 0.95 0.01; Mg 2.34 1.17 0.72; Si -0.11 1.96 -2.10; H -2.54 1.18 -0.92; O 0.65 -2.80 -1.56; O -2.92 -1.82 -0.97; O -1.38 2.88 -1.74; Mg -0.98 -3.47 -0.53; Mg -3.48 -0.05 1.13; Mg -1.40 -2.58 2.34; O -2.51 -0.93 2.84; O -1.75 3.77 0.81; Mg -3.71 -0.49 -2.15; O -0.50 -4.24 1.34; O -2.76 -3.60 0.80; Si -3.83 -2.74 0.00; O -3.95 1.50 2.19; Mg -3.71 2.93 0.85; O -4.79 0.37 -0.51", "rates": {"25 °C": {"log10_prefactor_per_s": 14.0, "log10_rate_once_there_per_s": -9.1, "log10_rate_at_1_bar_per_s": -39.7, "its_range_over_the_methods": [-44.7, -38.7], "free_energy_of_reaction_eV": 2.59}, "400 °C": {"log10_prefactor_per_s": 13.4, "log10_rate_once_there_per_s": 3.1, "log10_rate_at_1_bar_per_s": -15.3, "its_range_over_the_methods": [-17.5, -14.9], "free_energy_of_reaction_eV": 3.26}, "900 °C": {"log10_prefactor_per_s": 13.2, "log10_rate_once_there_per_s": 7.3, "log10_rate_at_1_bar_per_s": -6.9, "its_range_over_the_methods": [-8.1, -6.6], "free_energy_of_reaction_eV": 4.11}}}}, {"cell": 2, "atoms_M_and_X": [97, 33], "chosen_for": "a low top and low products", "outcome": "The path has one saddle. The molecule rests on another atom than M, and the barrier includes its move from there, where it may split more easily. The products' lowest form is 0.28 eV under the path's own end. M and X stay bonded in the products.", "over_the_free_gas_and_the_bare_film_eV": {"before the top": {"r²SCAN+rVV10": -1.22, "r²SCAN": -0.94, "rev-vdW-DF2": -1.13, "PBE0-D3(BJ)": -1.2}, "top": {"r²SCAN+rVV10": 0.26, "r²SCAN": 0.54, "rev-vdW-DF2": 0.42, "PBE0-D3(BJ)": 0.23}, "products": {"r²SCAN+rVV10": -0.15, "r²SCAN": 0.12, "rev-vdW-DF2": 0.02, "PBE0-D3(BJ)": -0.23}}, "barrier_eV": {"r²SCAN+rVV10": 1.49, "r²SCAN": 1.48, "rev-vdW-DF2": 1.54, "PBE0-D3(BJ)": 1.43}, "r²SCAN+rVV10": {"zero-point_energies_to_add_eV": {"before the top": 0.13, "top": 0.06, "products": 0.12}, "top's_imaginary_wavenumber_with_the_rest_of_the_film_held_per_cm": 225, "bare_film": {"M's_neighbours_Å": "O 1.56, O 1.62, O 1.67, O 1.70", "X's_neighbours_Å": "Si 1.56, Mg 1.92", "angles_at_X_from_M_degrees": [135], "distances_Å": {"M–X": 1.56}, "Bader_charges": {"M": 3.21, "X": -1.6}, "gap_at_Γ_eV": {"r²SCAN+rVV10": 4.24, "PBE0-D3(BJ)": 6.18}}, "before the top": {"distances_Å": {"M–X": 1.57, "M–Y": 3.14, "Y–H": 1.02, "X–H": 2.31}, "Bader_charges": {"M": 3.21, "X": -1.6, "Y": -1.32, "H": 0.47}, "Y's_neighbours_Å": "H 1.02, H 1.02, H 1.02, Mg 2.16", "other_bonds_changed": {"made": {"Mg–N(Y)": 1}, "parted": {"Mg–O": 1}}, "gap_at_Γ_eV": {"r²SCAN+rVV10": 4.41, "PBE0-D3(BJ)": 6.36}}, "top": {"distances_Å": {"M–X": 1.69, "M–Y": 2.23, "Y–H": 1.87, "X–H": 0.98}, "Bader_charges": {"M": 3.22, "X": -1.49, "Y": -1.48, "H": 0.64}, "other_bonds_changed": {"made": {"Mg–N(Y)": 1}}, "gap_at_Γ_eV": {"r²SCAN+rVV10": 3.7, "PBE0-D3(BJ)": 5.55}}, "products": {"distances_Å": {"M–X": 1.68, "M–Y": 1.89, "Y–H": 3.41, "X–H": 0.99}, "Bader_charges": {"M": 3.23, "X": -1.51, "Y": -1.56, "H": 0.65}, "Y's_neighbours_Å": "H 1.02, H 1.02, Si 1.89, Mg 2.06", "other_bonds_changed": {"made": {"Mg–N(Y)": 1}}, "gap_at_Γ_eV": {"r²SCAN+rVV10": 4.27, "PBE0-D3(BJ)": 6.17}}, "atoms_about_M_at_the_top_Å": "Si(M) 0.00 0.00 0.00; O -1.60 0.01 0.11; O 0.63 -1.38 -0.70; O(X) 1.03 1.31 -0.24; O 0.26 -0.37 1.65; H(H) 0.89 1.41 -1.20; N(Y) -0.50 0.54 -2.11; H -1.39 1.02 -2.01; Mg -1.70 -0.98 1.88; Mg -0.10 -1.36 -2.68; H 0.00 1.08 -2.83; Mg 1.04 3.21 0.42; O 1.62 2.11 2.22; O 0.35 -0.86 -4.47; O 2.74 3.67 -0.68", "rates": {"25 °C": {"log10_prefactor_per_s": 13.5, "log10_rate_once_there_per_s": -11.6, "log10_rate_at_1_bar_per_s": -11.6, "its_range_over_the_methods": [-12.6, -10.6], "free_energy_of_reaction_eV": 0.44}, "400 °C": {"log10_prefactor_per_s": 12.9, "log10_rate_once_there_per_s": 1.8, "log10_rate_at_1_bar_per_s": 1.7, "its_range_over_the_methods": [0.1, 2.0], "free_energy_of_reaction_eV": 1.09}, "900 °C": {"log10_prefactor_per_s": 12.8, "log10_rate_once_there_per_s": 6.4, "log10_rate_at_1_bar_per_s": 3.4, "its_range_over_the_methods": [2.3, 3.6], "free_energy_of_reaction_eV": 1.92}}}, "doubts": ["Some of these results are doubtful; see the notes after them."], "notes_on_the_results": {"doubts": ["The path's own end is only 0.14 eV under its top, so the way on to the products' lowest form may pass higher."]}}, {"cell": 2, "atoms_M_and_X": [100, 43], "chosen_for": "being typical", "outcome": "The path has one saddle. The barrier counts from another minimum of the molecule's, which lies 0.43 eV under the path's start. That minimum was found close by in another search, which may not be among these runs. The molecule rests on another atom than M, and the barrier includes its move from there, where it may split more easily. With the rest of the film held, the reacting atoms have no unstable vibration at the top, so their softest stands in for it, and any rate is rougher.", "over_the_free_gas_and_the_bare_film_eV": {"before the top": {"r²SCAN+rVV10": -1.22, "r²SCAN": -0.94, "rev-vdW-DF2": -1.13, "PBE0-D3(BJ)": -1.2}, "top": {"r²SCAN+rVV10": 2.75, "r²SCAN": 3.03, "rev-vdW-DF2": 2.85, "PBE0-D3(BJ)": 2.64}, "products": {"r²SCAN+rVV10": 1.68, "r²SCAN": 1.96, "rev-vdW-DF2": 1.73, "PBE0-D3(BJ)": 1.62}}, "barrier_eV": {"r²SCAN+rVV10": 3.97, "r²SCAN": 3.97, "rev-vdW-DF2": 3.98, "PBE0-D3(BJ)": 3.84}, "r²SCAN+rVV10": {"zero-point_energies_to_add_eV": {"before the top": 0.13, "top": 0.04, "products": 0.13}, "bare_film": {"M's_neighbours_Å": "O 1.59, O 1.62, O 1.63, O 1.64", "X's_neighbours_Å": "Si 1.62, Si 1.63", "angles_at_X_from_M_degrees": [125], "distances_Å": {"M–X": 1.63}, "Bader_charges": {"M": 3.23, "X": -1.65}, "gap_at_Γ_eV": {"r²SCAN+rVV10": 4.24, "PBE0-D3(BJ)": 6.18}}, "before the top": {"distances_Å": {"M–X": 1.63, "M–Y": 3.51, "Y–H": 1.02, "X–H": 3.65}, "Bader_charges": {"M": 3.23, "X": -1.66, "Y": -1.32, "H": 0.47}, "Y's_neighbours_Å": "H 1.02, H 1.02, H 1.02, Mg 2.16", "other_bonds_changed": {"made": {"Mg–N(Y)": 1}, "parted": {"Mg–O": 1}}, "gap_at_Γ_eV": {"r²SCAN+rVV10": 4.42, "PBE0-D3(BJ)": 6.36}}, "top": {"distances_Å": {"M–X": 1.98, "M–Y": 1.97, "Y–H": 1.45, "X–H": 1.05}, "Bader_charges": {"M": 3.18, "X": -1.54, "Y": -1.62, "H": 0.64}, "other_bonds_changed": {"made": {"Mg–N(Y)": 1}, "parted": {"Mg–O": 1}}, "gap_at_Γ_eV": {"r²SCAN+rVV10": 4.3, "PBE0-D3(BJ)": 6.25}}, "products": {"distances_Å": {"M–X": 3.37, "M–Y": 1.77, "Y–H": 2.54, "X–H": 0.97}, "Bader_charges": {"M": 3.2, "X": -1.48, "Y": -1.68, "H": 0.65}, "Y's_neighbours_Å": "H 1.02, H 1.03, Si 1.77, Si 1.93", "other_bonds_changed": {"made": {"Mg–O(X)": 1, "Si–N(Y)": 1}, "parted": {"Mg–O": 1}}, "gap_at_Γ_eV": {"r²SCAN+rVV10": 4.23, "PBE0-D3(BJ)": 6.18}}, "atoms_about_M_at_the_top_Å": "Si(M) 0.00 0.00 0.00; O 0.51 -0.14 -1.54; O -0.97 1.33 0.02; O 1.30 0.45 0.92; N(Y) -1.61 -1.09 0.33; O(X) 0.56 -1.77 0.70; H(H) -0.48 -1.83 0.85; H -1.97 -0.97 -0.63; H -2.21 -0.51 0.93; Mg -0.90 1.41 -2.23; Si 1.51 1.94 1.48; Si 0.88 -3.07 -0.23; O -2.40 -0.01 -2.31; Mg -3.16 1.04 -0.70; O 1.83 -2.73 -1.50; O -0.60 -3.59 -0.70; O -3.36 0.94 1.33; Mg -2.67 -2.99 0.02; O 1.59 -4.05 0.79; O -4.44 -1.46 1.21", "rates": {"25 °C": {"log10_prefactor_per_s": 13.9, "log10_rate_once_there_per_s": -53.2, "log10_rate_at_1_bar_per_s": -53.2, "its_range_over_the_methods": [-53.3, -50.9], "free_energy_of_reaction_eV": 2.27}, "400 °C": {"log10_prefactor_per_s": 12.9, "log10_rate_once_there_per_s": -16.8, "log10_rate_at_1_bar_per_s": -17.0, "its_range_over_the_methods": [-18.5, -16.0], "free_energy_of_reaction_eV": 2.9}, "900 °C": {"log10_prefactor_per_s": 12.6, "log10_rate_once_there_per_s": -4.4, "log10_rate_at_1_bar_per_s": -7.4, "its_range_over_the_methods": [-8.7, -7.0], "free_energy_of_reaction_eV": 3.7}}}}, {"cell": 3, "atoms_M_and_X": [94, 45], "chosen_for": "being typical", "outcome": "The path has one saddle. The barrier counts from another minimum of the molecule's, which lies 0.61 eV under the path's start. The molecule rests on another atom than M, and the barrier includes its move from there, where it may split more easily. The products' lowest form is 0.35 eV under the path's own end. M and X stay bonded in the products.", "over_the_free_gas_and_the_bare_film_eV": {"before the top": {"r²SCAN+rVV10": 0.34, "r²SCAN": 0.64, "rev-vdW-DF2": 0.57, "PBE0-D3(BJ)": 0.33}, "top": {"r²SCAN+rVV10": 2.42, "r²SCAN": 2.71, "rev-vdW-DF2": 2.51, "PBE0-D3(BJ)": 2.38}, "products": {"r²SCAN+rVV10": 1.37, "r²SCAN": 1.66, "rev-vdW-DF2": 1.6, "PBE0-D3(BJ)": 1.28}}, "barrier_eV": {"r²SCAN+rVV10": 2.08, "r²SCAN": 2.08, "rev-vdW-DF2": 1.93, "PBE0-D3(BJ)": 2.05}, "r²SCAN+rVV10": {"zero-point_energies_to_add_eV": {"before the top": 0.18, "top": 0.01, "products": 0.13}, "top's_imaginary_wavenumber_with_the_rest_of_the_film_held_per_cm": 1299, "bare_film": {"M's_neighbours_Å": "O 1.61, O 1.61, O 1.61, O 1.69", "X's_neighbours_Å": "Si 1.61, Mg 1.95, Mg 2.14, Mg 2.54", "angles_at_X_from_M_degrees": [82, 99, 113], "distances_Å": {"M–X": 1.61}, "Bader_charges": {"M": 3.22, "X": -1.63}, "gap_at_Γ_eV": {"r²SCAN+rVV10": 4.24, "PBE0-D3(BJ)": 6.2}}, "before the top": {"distances_Å": {"M–X": 1.61, "M–Y": 3.77, "Y–H": 1.02, "X–H": 4.95}, "Bader_charges": {"M": 3.23, "X": -1.63, "Y": -1.33, "H": 0.46}, "Y's_neighbours_Å": "H 1.01, H 1.02, H 1.02, Mg 2.13", "other_bonds_changed": {"made": {"Mg–N(Y)": 1}}, "gap_at_Γ_eV": {"r²SCAN+rVV10": 4.28, "PBE0-D3(BJ)": 6.24}}, "top": {"distances_Å": {"M–X": 1.72, "M–Y": 1.87, "Y–H": 1.38, "X–H": 1.21}, "Bader_charges": {"M": 3.2, "X": -1.53, "Y": -1.57, "H": 0.56}, "other_bonds_changed": {"made": {"Mg–N(Y)": 1}}, "gap_at_Γ_eV": {"r²SCAN+rVV10": 4.32, "PBE0-D3(BJ)": 6.28}}, "products": {"distances_Å": {"M–X": 1.74, "M–Y": 1.7, "Y–H": 3.7, "X–H": 1.03}, "Bader_charges": {"M": 3.22, "X": -1.54, "Y": -1.62, "H": 0.66}, "Y's_neighbours_Å": "H 1.00, H 1.01, Si 1.70", "other_bonds_changed": {"made": {"Mg–O": 1}}, "gap_at_Γ_eV": {"r²SCAN+rVV10": 4.43, "PBE0-D3(BJ)": 6.35}}, "atoms_about_M_at_the_top_Å": "Si(M) 0.00 0.00 0.00; O 1.46 0.21 0.74; O -0.91 0.69 1.24; O(X) -0.33 1.16 -1.23; O 0.66 -1.18 -1.16; H(H) -1.35 0.50 -1.18; N(Y) -1.61 -0.73 -0.61; H -2.11 -1.16 0.19; H -1.52 -1.49 -1.28; Mg 0.15 -0.19 -2.93; Si -2.24 1.64 1.27; Mg -0.30 3.00 -0.49; O -3.55 0.96 0.60; O -2.95 -2.33 0.92; O -1.71 0.33 -3.50; O 1.27 2.60 -2.89; Mg -4.09 -0.70 -0.57; O -3.79 -1.17 -2.48", "rates": {"25 °C": {"log10_prefactor_per_s": 15.5, "log10_rate_once_there_per_s": -19.6, "log10_rate_at_1_bar_per_s": -36.3, "its_range_over_the_methods": [-41.3, -35.6], "free_energy_of_reaction_eV": 1.96}, "400 °C": {"log10_prefactor_per_s": 14.1, "log10_rate_once_there_per_s": -1.4, "log10_rate_at_1_bar_per_s": -13.8, "its_range_over_the_methods": [-15.9, -13.4], "free_energy_of_reaction_eV": 2.61}, "900 °C": {"log10_prefactor_per_s": 13.7, "log10_rate_once_there_per_s": 4.8, "log10_rate_at_1_bar_per_s": -5.9, "its_range_over_the_methods": [-7.2, -5.7], "free_energy_of_reaction_eV": 3.44}}}}], "run_times": ["r²SCAN+rVV10 relaxation of the film alone, in VASP, 3 runs (110 atoms): 172 to 231 s each on 16 vCPUs (AMD EPYC).", "a search for the reaction's paths with the learned potential PET-MAD and D3(BJ), 3 runs (114 atoms): 5,092 to 6,853 s each on 8 vCPUs (Intel Xeon).", "r²SCAN+rVV10 search for the saddle and its two sides, in VASP, with the learned potential PET-MAD choosing the steps, 5 runs (114 atoms): 1,354 to 4,556 s each on 16 vCPUs (AMD EPYC).", "r²SCAN+rVV10 relaxation of the products, in VASP, with the learned potential PET-MAD choosing the steps, 5 runs (114 atoms): 210 to 336 s each on 16 vCPUs (AMD EPYC, Intel Xeon).", "r²SCAN+rVV10 relaxation of the film once the gas is taken out, in VASP, with the learned potential PET-MAD choosing the steps, 6 runs (110 atoms): 283 to 1,003 s each on 16 vCPUs (AMD EPYC, Intel Xeon).", "a search for the molecule's other poses with the learned potential PET-MAD and D3(BJ), 5 runs (114 atoms): 101 to 268 s each on 4 vCPUs (AMD EPYC, Intel Xeon).", "single points in r²SCAN+rVV10, then rev-vdW-DF2, then r²SCAN, then PBE0-D3(BJ), in VASP, 21 runs (4 to 114 atoms): 165 to 1,818 s each on 16 vCPUs (AMD EPYC, Intel Xeon).", "r²SCAN+rVV10 vibrations of the reacting atoms, by finite differences, in VASP, 20 runs (110 to 114 atoms): 526 to 3,518 s each on 16 vCPUs (AMD EPYC, Intel Xeon).", "r²SCAN+rVV10 single points with no spin, opposed spins and as a triplet, in VASP, 10 runs (114 atoms): 437 to 3,182 s each on 16 vCPUs (AMD EPYC, Intel Xeon).", "r²SCAN+rVV10 relaxation of the intact molecule, in VASP, with the learned potential PET-MAD choosing the steps (114 atoms): 114 s on 16 vCPUs (AMD EPYC).", "r²SCAN+rVV10 relaxation and vibrations of the free gas, in VASP (4 atoms): 650 s on 16 vCPUs (Intel Xeon)."]}